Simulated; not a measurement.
{"formula": "RbKP3", "space_group": "Fmmm", "property": "spin–orbit splittings at the band edges", "method": {"name": "r²SCAN with spin–orbit coupling", "program": "dft", "known_error": "In our tests on 11 semiconductors with no atom heavier than tellurium, r²SCAN's split-off energies were typically 5% under the measured ones (in Carrier and Wei, arXiv:cond-mat/0403409), while its gaps are usually too narrow, and its spin splittings have had only one test against measurement (Sakano et al., arXiv:1205.3005)."}, "notes": ["The bands, and so the gap, were made self-consistent with spin–orbit coupling, with no atom moved.", "The crystal has an inversion, which with time reversal keeps every level twofold, so no band's spins are split.", "Coordinates of k are in the reciprocal axes of the conventional cell."], "caution": "The crystal's structure or ground state is in some doubt; see the notes after the results.", "structure": {"cell": {"a": 8.501, "b": 9.416, "c": 14.841}, "sites": [["Rb", "8f", 0.25, 0.25, 0.25], ["K", "8h", 0, 0.2299, 0], ["P", "8i", 0, 0, 0.355], ["P", "16n", 0.2199, 0, 0.4274]], "relaxed_in": "r²SCAN+rVV10", "starting_structure": "a calculated one, made by putting other elements into a structure from the Materials Project or the Crystallography Open Database and relaxing it with the learned potential PET-OMat"}, "values": {"r²SCAN_gap_without_the_coupling_eV": 0.94, "r²SCAN_gap_with_the_coupling_eV": 0.94, "valence_top_at": "zone-boundary point k = (0, 1, 0)", "conduction_bottom_at": "zone-boundary point k = (0, 1, 0)", "valence_spin_splitting_meV": 0, "valence_spin_splitting_coefficient_α_eV_Å": 0, "conduction_spin_splitting_meV": 0, "conduction_spin_splitting_coefficient_α_eV_Å": 0}, "ground_state": {"method": "r²SCAN+rVV10", "program": "dft", "energy_above_hull_meV_per_atom": 0, "magnetic_order": "none"}, "notes_on_the_results": {"notes": ["Without the coupling, neither edge is a threefold level that lies clear of the other bands, so no split-off energy is given.", "The remaining notes are on the crystal's structure and ground state.", "At its size, the gap in r²SCAN+rVV10 is typically 20 to 40% too narrow, by our tests, and can be under half the real one."]}, "run_times": {"this_property": ["r²SCAN single point, 2 runs (10 atoms): 8 s (32 k-points) and 16 s (147 k-points) on 4 vCPUs (Intel Xeon).", "r²SCAN single point with band energies, 2 runs (10 atoms, 32 k-points): 10 s (bands at 4 k-points) and 19 s (bands at 51 k-points) on 4 vCPUs (Intel Xeon).", "r²SCAN+SOC single point with band energies (10 atoms, 32 k-points, with a search for the band edges over many further k-points): 19 s on 16 vCPUs (Intel Xeon).", "Together these used 8.6 vCPU-minutes."]}}